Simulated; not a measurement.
{"formula": "Cu4AuAl", "space_group": "C2/m", "property": "electric field gradients and quadrupole couplings", "method": {"name": "r²SCAN", "program": "dft", "known_error": "These runs use's own PAW data, which differ from the ground state's."}, "notes": ["The gradients are for atoms at rest. Vzz is the tensor's principal value of largest size. A coupling is the size of eQVzz/h, for the isotope's tabulated quadrupole moment Q (Stone, IAEA, INDC(NDS)-0833, 2021). A site's number counts its element's sites in the structure's order.", "Spin–orbit coupling is left out, which can move the gradients at and beside Au. In our tests it moved some heavy elements' by next to nothing, and Bi's in Bi₂Se₃ by over half."], "caution": "Some of these results are doubtful; see the notes after them.", "structure": {"cell": {"a": 4.595, "b": 7.928, "c": 4.555, "beta": 110.13}, "sites": [["Cu", "4g", 0, 0.3336, 0], ["Cu", "4h", 0, 0.1752, 0.5], ["Au", "2a", 0, 0, 0], ["Al", "2d", 0, 0.5, 0.5]], "relaxed_in": "r²SCAN", "starting_structure": "a calculated one from the Alexandria database"}, "values": {"sites": {"Cu1": {"Vzz_1e21_V_per_m2": 2.06, "asymmetry": 0.29, "isotope": "63Cu", "quadrupole_coupling_size_MHz": 11.0, "highest_NQR_line_MHz": 5.57}, "Cu2": {"Vzz_1e21_V_per_m2": -2.23, "asymmetry": 0.44, "isotope": "63Cu", "quadrupole_coupling_size_MHz": 11.9, "highest_NQR_line_MHz": 6.11}, "Au": {"Vzz_1e21_V_per_m2": 6.52, "asymmetry": 0.59, "Vzz_axis": "towards a neighbouring Al", "isotope": "197Au", "quadrupole_coupling_size_MHz": 86.2, "highest_NQR_line_MHz": 45.5}, "Al": {"Vzz_1e21_V_per_m2": 0.76, "asymmetry": 0.09, "isotope": "27Al", "quadrupole_coupling_size_MHz": 2.68, "highest_NQR_line_MHz": 0.803}}}, "ground_state": {"method": "r²SCAN", "program": "dft", "energy_above_hull_meV_per_atom": 24, "magnetic_order": "none"}, "notes_on_the_results": {"notes": ["By Löwdin's projections in the DFT code, Au's d orbitals hold 9.69 electrons, and dxy + dx²−y² − (dxz + dyz)/2 − dz² is +0.06, with z along the axis of Vzz. These counts move charge from anions to cations, so they compare only between sites with like neighbours, and to about 0.03 electron. A positive imbalance makes Vzz more positive, but uneven p orbitals, which aren't counted, often outweigh it.", "The gradient at Au is less sure than the known error says. Those of linear gold(I) were 11 to 38% too small, and those of square-planar gold(III) up to 1.9 mm/s off, most of all where the measured one is near zero.", "At Cu1, Cu2 and Al, a coarser mesh of k-points may change the gradient by up to a quarter, or by 0.04 × 10²¹ V/m² where it is small.", "The remaining notes are on the crystal's structure and ground state.", "Another structure of this formula, one from Alexandria in space group C2/m too but with its atoms arranged differently, lies 7 meV per atom below the crystal."]}, "run_times": {"this_property": ["r²SCAN single point with electric field gradients (6 atoms, 18×18×18 k-mesh): 28 s on 16 vCPUs (Intel Xeon).", "r²SCAN single point with electric field gradients on a coarser k-mesh as a check (6 atoms, 2,304 k-points): 96 s on 4 vCPUs (Intel Xeon).", "r²SCAN single point (6 atoms, 1,210 k-points): 60 s on 4 vCPUs (Intel Xeon).", "Together these used 18 vCPU-minutes."]}}